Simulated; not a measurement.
{"formula": "BaTe2O6", "space_group": "Cmcm", "property": "effective masses", "method": {"name": "r²SCAN without spin–orbit coupling or phonons, as the bare bands' conductivity masses, averaged over each edge's carriers at 300 K", "program": "The DFT code and BoltzTraP2 26.3.1", "known_error": "In our tests against HSE06 with spin–orbit coupling, r²SCAN's mean masses were 8% off for the electrons of 12 semiconductors and 13% off for the holes of nine, which were mostly too light."}, "notes": ["A carrier's mass is the harmonic mean over directions.", "The distance to the next band is the least at one k-point, among the states within 0.1 eV of the edge.", "Values are capped at 50 mₑ. A heavier mass is only rough, and the interpolation's noise can make it far too light.", "Coordinates of k are in the reciprocal axes of the conventional cell.", "The remaining notes are on the crystal's structure and ground state.", "The gap in r²SCAN is typically 20 to 30% too narrow, by our tests."], "structure": {"cell": {"a": 5.597, "b": 12.872, "c": 7.363}, "sites": [["Ba", "4c", 0, 0.2796, 0.25], ["Te", "4a", 0, 0, 0], ["Te", "4c", 0, 0.5852, 0.25], ["O", "4c", 0, 0.7272, 0.25], ["O", "4c", 0, 0.953, 0.25], ["O", "16h", 0.2362, 0.1051, 0.0449]], "relaxed_in": "r²SCAN", "starting_structure": "a calculated one from the Materials Project"}, "values": {"electron_mass_mₑ": 1.1, "electron_masses_by_direction_mₑ": {"along a": 0.71, "along c": 1.4, "along b": 1.7}, "electron_density_of_states_mass_mₑ": 1.2, "effective_density_of_conduction_states_at_300_K_per_cm3": 3.3e+19, "conduction_bottom_at": "Γ", "distance_to_the_next_conduction_band_eV": 1.46, "hole_mass_mₑ": 2.5, "hole_masses_by_direction_mₑ": {"along a": 1.0, "along c": 4.8, "along b": "over 50"}, "hole_density_of_states_mass_mₑ": 5.6, "effective_density_of_valence_states_at_300_K_per_cm3": 3.4e+20, "valence_top_at": "zone-boundary point k = (0.5, 0.5, 0)", "distance_to_the_next_valence_band_eV": 0.03}, "ground_state": {"method": "r²SCAN", "program": "dft", "energy_above_hull_meV_per_atom": 0, "magnetic_order": "none"}, "notes_on_the_results": {"notes": ["Holes, whose edge lies at the zone-boundary point k = (0.5, 0.5, 0): 1.01 mₑ along a, 4.83 along c and 450 along b, with a harmonic mean of 2.50. Their density-of-states mass, with all bands and valleys, is 5.64 mₑ. At the edge's own wavevector, the next band lies 0.11 eV lower. Among the states within 0.1 eV of the edge, that vertical distance falls to about 0.03 eV."]}, "run_times": {"this_property": ["r²SCAN single point with band energies, 5 runs (18 atoms, 45 k-points): from 9 s (bands at 51 k-points) to 33 s (bands at 320 k-points) on 16 vCPUs, summing to 89 s.", "BoltzTraP2, band interpolation and Boltzmann transport (18 atoms, 4 bands, 535 irreducible k-points): 5 s on 4 vCPUs (AMD EPYC).", "Together these used 24 vCPU-minutes."]}}